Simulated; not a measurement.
{"formula": "C12H7Cl2NO6", "space_group": "Pc", "property": "orbital make-up of the electronic states", "method": {"name": "r²SCAN+rVV10, with Löwdin's projections of the states", "program": "our DFT code", "known_error": "In our tests on 61 crystals, our DFT code and VASP agreed within 0.05 eV on a centre and 1 point on a share nine times in ten, but another choice of orbitals often changes a share by 10 to 60% of itself, and typically moves a centre by 0.1 eV, or by 0.3 for an early metal's d and 0.7 for a metal's p."}, "notes": ["Our DFT code projects the states on free atoms' orbitals, made orthogonal by Löwdin's method, and our own script averages over energy, so counts and shares are approximate.", "A shell's centre is the mean energy of the middle 80% of its filled states, over all its element's atoms, and its marks are the means around their 10% and 90% points. Its count includes its share of the bonds, so a formally empty shell has one too.", "Energies are from the valence-band top, and states are counted down to −12 eV. A shell may have gaps between its marks, so its centre is a mean and needn't be a level. Weight in a distant band can pull a mark far out, and the centre too.", "The shares of the highest filled and the lowest empty state are means over any states that are degenerate with them. Those within 0.3 eV can differ, since a flatter band nearby can outweigh that state.", "The rest of the states lies in shells that aren't named, such as most elements' outer s, or in no orbital, as between the atoms."], "caution": "Some of these results are doubtful; see the notes after them.", "values": {"filled_shells": {"C 2p": {"electrons_per_atom": 2.3, "centre_eV": -5.96, "lower_mark_eV": -9.7, "upper_mark_eV": -1.9}, "H 1s": {"electrons_per_atom": 0.5, "centre_eV": -7.22, "lower_mark_eV": -10.6, "upper_mark_eV": -4.4}, "O 2p": {"electrons_per_atom": 4.6, "centre_eV": -4.49, "lower_mark_eV": -8.6, "upper_mark_eV": -1.5}, "N 2p": {"electrons_per_atom": 3.0, "centre_eV": -6.86, "lower_mark_eV": -10.5, "upper_mark_eV": -3.2}, "Cl 3p": {"electrons_per_atom": 5.0, "centre_eV": -3.66, "lower_mark_eV": -6.8, "upper_mark_eV": -1.6}}, "shares_within_0.3_eV_of_the_valence_band_top_percent": {"C 2p": 50, "Cl 3p": 24, "O 2p": 23, "the rest": 2}, "shares_within_0.3_eV_of_the_conduction_band_bottom_percent": {"C 2p": 53, "O 2p": 43, "Cl 3p": 1, "the rest": 3}, "shares_of_the_highest_filled_state_percent": {"C 2p": 51, "Cl 3p": 28, "O 2p": 19, "the rest": 2}, "shares_of_the_lowest_empty_state_percent": {"C 2p": 53, "O 2p": 44, "the rest": 3}}, "structure": {"cell": {"a": 9.436, "b": 6.023, "c": 11.515, "beta": 111.97}, "sites": [["C", "2a", 0, 0.012, 0], ["C", "2a", 0.0347, 0.2098, 0.9372], ["C", "2a", 0.085, 0.4163, 0.3213], ["C", "2a", 0.1502, 0.3572, 1.0037], ["C", "2a", 0.1756, 0.4538, 0.4452], ["C", "2a", 0.434, 0.1219, 0.893], ["C", "2a", 0.436, 0.324, 0.8169], ["C", "2a", 0.5528, 0.0729, 1.0001], ["C", "2a", 0.5683, 0.4593, 0.8559], ["C", "2a", 0.6889, 0.2097, 0.0409], ["C", "2a", 0.6919, 0.4194, 0.9655], ["C", "2a", 0.9492, 0.2525, 0.8121], ["H", "2a", 0.0941, 0.2723, 0.2684], ["H", "2a", 0.2195, 0.3265, 0.1012], ["H", "2a", 0.2448, 0.0695, 0.7649], ["H", "2a", 0.2634, 0.3359, 0.4956], ["H", "2a", 0.8538, 0.2338, 0.4623], ["H", "2a", 0.8609, 0.1422, 0.753], ["H", "2a", 0.9108, 0.4672, 0.6643], ["O", "2a", 0.0737, 0.0367, 0.6087], ["O", "2a", 0.3087, -0.0022, 0.3463], ["O", "2a", 0.3178, 0.3574, 0.7248], ["O", "2a", 0.8033, 0.1663, 0.1323], ["O", "2a", 0.8102, 0.4606, 0.5116], ["O", "2a", 0.8808, 0.097, 0.4241], ["N", "2a", 0.9765, 0.4367, 0.7591], ["Cl", "2a", 0.5499, 0.1556, 0.589], ["Cl", "2a", 0.5652, 0.3118, 0.2653]], "relaxed_in": "r²SCAN+rVV10", "starting_structure": "a measured one from the Crystallography Open Database"}, "ground_state": {"method": "r²SCAN+rVV10", "program": "our DFT code", "energy_above_hull_meV_per_atom": 274, "magnetic_order": "none"}, "notes_on_the_results": {"notes": ["What a shell has below the lowest energy that is counted, as in the 2s bands of N, O and F, is left out, so its count can be short. That limit may run through a band here, so the marks and centres of H 1s and N 2p may depend on it.", "The remaining notes are on the crystal's structure and ground state.", "The crystal's relaxation moved far from the starting structure.", "Its volume ends 8% smaller and its cell's a ends 12% shorter than in the measured structure from which it began. The calculation leaves out thermal and zero-point expansion.", "In our tests on crystals of molecules, so narrow a gap in r²SCAN+rVV10 was typically 25 to 40% narrower than HSE06's, which may itself be too narrow."]}, "run_times": {"this_property": ["Our DFT code, r²SCAN+rVV10 single point with density of states (56 atoms, 36 k-points, 378-point k-mesh for the density of states): 2.4 min on 16 vCPUs (AMD EPYC)."]}}